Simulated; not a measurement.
{"formula": "Pb2VO(SeO3)3", "space_group": "P2_1/c", "property": "band gap", "method": {"name": "HSE06, without phonons or spin–orbit coupling, but for the values that name the coupling", "program": "dft", "known_error": "In our tests on seven magnetic oxides of Ti or V, HSE06's gap was 0.9 to 2.2 eV wider than the measured one."}, "notes": ["The least direct gap is taken within one spin.", "HSE06's band edges were sought on its k-mesh, at points where the ground state's bands lie at or near their edges, and where its own levels pointed to a narrower gap. So a place that symmetry doesn't fix is usually taken from those bands, and is only rough.", "Excitations within a partly filled d shell can absorb light far below this gap.", "That is with the moments along c, and is only an estimate, since a magnet's band edges may be other states in the two methods.", "Coordinates of k are in the reciprocal axes of the conventional cell.", "The remaining notes are on the crystal's structure and ground state.", "r²SCAN+U can choose the wrong magnetic order, or give one to a crystal that really has none.", "A U can give moments to a compound with one d electron that really has none, as it does the metal SrVO₃, and VO₂, whose ions really pair."], "caution": "The crystal's structure or ground state is in some doubt; see the notes after the results.", "values": {"band_gap_eV": 3.57, "gap_type": "indirect, but nearly direct", "valence_top_at": "zone-boundary point k = (0.5, 0, 0)", "conduction_bottom_at": "near k = (0.33, 0, −0.48)", "least_direct_gap_eV": 3.59, "least_direct_gap_at": "near k = (0.4, 0, −0.6)", "band_gap_with_spin_orbit_eV": 3.54, "sizes_of_the_largest_moments_within_atomic_spheres_μB": {"V": 0.73, "O": 0.1}}, "structure": {"cell": {"a": 5.195, "b": 16.151, "c": 12.417, "beta": 113.81}, "sites": [["Pb", "4e", 0.0663, 0.0078, 0.3164], ["Pb", "4e", 0.2977, 0.5876, 0.562], ["V", "4e", 0.3199, 0.6936, 0.0634], ["Se", "4e", 0.0365, 0.2089, 0.7906], ["Se", "4e", 0.3137, 0.1474, 0.5847], ["Se", "4e", 0.4018, 0.1259, 0.1557], ["O", "4e", 0.0069, 0.1147, 0.4692], ["O", "4e", 0.011, 0.1105, 0.8371], ["O", "4e", 0.1384, 0.7334, 0.4728], ["O", "4e", 0.1438, 0.0519, 0.095], ["O", "4e", 0.2517, 0.7461, 0.2007], ["O", "4e", 0.3174, 0.2428, 0.9102], ["O", "4e", 0.3197, 0.5706, 0.3445], ["O", "4e", 0.3556, 0.0719, 0.6839], ["O", "4e", 0.4327, 0.1176, 0.2976], ["O", "4e", 0.4317, 0.617, 0.9644]], "relaxed_in": "r²SCAN+U (U = 1 eV on V)", "starting_structure": "a calculated one from the Materials Project"}, "ground_state": {"method": "r²SCAN+U", "program": "dft", "energy_above_hull_meV_per_atom": 0, "band_gap_eV": 2.07, "band_gap_with_spin_orbit_eV": 2.04, "magnetic_order": "ferromagnetic", "kind_of_order_is_decided_in_this_method": false}, "notes_on_the_results": {"notes": ["At their nearest, the two edges' k-points lie 0.28 Å⁻¹ apart.", "Both edges belong to the majority spin.", "The gap with spin–orbit coupling is HSE06's, less the 0.03 eV that the coupling takes from the gap in r²SCAN+U on this structure.", "The remaining notes are on the crystal's structure and ground state.", "The magnetic order is undecided, since the lowest states are too close to rank with confidence.", "The gap depends on the order: in r²SCAN+U and on the same k-points, another state, with opposed spins and no net moment, has a gap that is 0.05 eV wider."]}, "run_times": {"this_property": ["HSE06 single point with band energies (64 atoms, 6 k-points, bands at 2 k-points, spin-polarised): 2.6 min on 32 vCPUs (Intel Xeon)."]}}